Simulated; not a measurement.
{"formula": "Mg3Se2S", "space_group": "Cc", "property": "effective masses", "method": {"name": "r²SCAN+rVV10 without spin–orbit coupling or phonons, as the bare bands' conductivity masses, averaged over each edge's carriers at 300 K", "program": "The DFT code and BoltzTraP2 26.3.1", "known_error": "In our tests against HSE06 with spin–orbit coupling, r²SCAN's mean masses were 8% off for the electrons of 12 semiconductors and 13% off for the holes of nine, which were mostly too light."}, "notes": ["A carrier's mass is the harmonic mean over directions.", "The distance to the next band is the least at one k-point, among the states within 0.1 eV of the edge.", "The remaining notes are on the crystal's structure and ground state.", "The gap in r²SCAN+rVV10 is typically 20 to 30% too narrow, by our tests."], "values": {"electron_mass_mₑ": 0.24, "electron_masses_by_direction_mₑ": {"at 27° from c": 0.24, "along b": 0.24, "at 27° from the normal to the bc plane": 0.24}, "electron_density_of_states_mass_mₑ": 0.23, "effective_density_of_conduction_states_at_300_K_per_cm3": 2.8e+18, "conduction_bottom_at": "Γ", "distance_to_the_next_conduction_band_eV": 1.49, "hole_mass_mₑ": 1.5, "hole_masses_by_direction_mₑ": {"at 4° from the normal to the ab plane": 0.83, "at 4° from a": 2.2, "along b": 3.3}, "hole_density_of_states_mass_mₑ": 3.9, "effective_density_of_valence_states_at_300_K_per_cm3": 1.9e+20, "valence_top_at": "Γ", "distance_to_the_next_valence_band_eV": 0.0}, "structure": {"cell": {"a": 7.143, "b": 12.378, "c": 7.138, "beta": 109.41}, "sites": [["Mg", "4a", 0, 0.0774, 0], ["Mg", "4a", 0.0032, 0.2436, 0.5133], ["Mg", "4a", 0.0177, 0.4162, 0.0137], ["Se", "4a", 0.3811, 0.0838, 0.1337], ["Se", "4a", 0.3824, 0.2525, 0.6336], ["S", "4a", 0.3819, 0.4186, 0.1342]], "relaxed_in": "r²SCAN+rVV10", "starting_structure": "a calculated one from the Alexandria database"}, "ground_state": {"method": "r²SCAN+rVV10", "program": "dft", "energy_above_hull_meV_per_atom": 39, "magnetic_order": "none"}, "run_times": {"this_property": ["r²SCAN+rVV10 single point with band energies, 6 runs (12 atoms, 36 k-points): from 13 s (bands at 126 k-points) to 57 s (bands at 320 k-points) on 16 vCPUs, summing to 3.1 min.", "BoltzTraP2, band interpolation and Boltzmann transport (12 atoms, 6 bands, 707 irreducible k-points): 28 s on 4 vCPUs (Intel Xeon).", "Together these used 51 vCPU-minutes."]}}